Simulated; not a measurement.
{"formula": "Rb2BaSnSb2", "space_group": "Pmc2_1", "property": "Mössbauer parameters", "of": {"nucleus": "121Sb"}, "method": {"name": "r²SCAN+rVV10", "program": "dft", "known_error": "In our tests its isomer shifts missed 16 measured ones by 0.5 mm/s on average, and its quadrupole couplings missed 83 measured ones of various elements, three of them Sb's, by 10% in the median."}, "notes": ["The parameters are for atoms at rest. Velocities are for the γ ray of 37.13 keV. The coupling is eQVzz, for the ground level's tabulated quadrupole moment Q of −543 mb (Stone, IAEA, INDC(NDS)-0833, 2021). A site's number counts its element's sites in the structure's order.", "The isomer shift is against InSb, from the density at the nucleus by a straight line that is fitted to the measured shifts of 16 sites. In our tests that line put InSb itself at +0.47 mm/s, and not at zero. How well it ranks similar crystals hasn't been tested.", "Spin–orbit coupling is left out, which can move the gradients at and beside Sn and Sb. In our tests it moved some heavy elements' by next to nothing, and Bi's in Bi₂Se₃ by over half.", "The remaining notes are on the crystal's structure and ground state.", "With spin–orbit coupling a gap in r²SCAN+rVV10 is usually too narrow, so it needn't be nearer the real one than the gap without."], "caution": "The crystal's structure or ground state is in some doubt; see the notes after the results.", "structure": {"cell": {"a": 4.697, "b": 10.039, "c": 10.033}, "sites": [["Rb", "2a", 0, 0.1951, 0], ["Rb", "2b", 0.5, 0.0857, 0.3205], ["Ba", "2a", 0, 0.4438, 0.4331], ["Sn", "2b", 0.5, 0.2901, 0.7339], ["Sb", "2a", 0, 0.1506, 0.6048], ["Sb", "2b", 0.5, 0.4327, 0.161]], "relaxed_in": "r²SCAN+rVV10", "starting_structure": "a calculated one from the Alexandria database"}, "values": {"sites": {"Sb1": {"isomer_shift_mm_per_s": 0.08, "quadrupole_coupling_mm_per_s": 11.97, "Vzz_1e21_V_per_m2": -27.3, "asymmetry": 0.59, "Vzz_axis": "at 89° to its shortest bond (to Sn)"}, "Sb2": {"isomer_shift_mm_per_s": 0.61, "quadrupole_coupling_mm_per_s": -13.94, "Vzz_1e21_V_per_m2": 31.8, "asymmetry": 0.17, "Vzz_axis": "towards a neighbouring Sn"}}, "mean_isomer_shift_mm_per_s": 0.35}, "ground_state": {"method": "r²SCAN+rVV10", "program": "dft", "energy_above_hull_meV_per_atom": 21, "magnetic_order": "none"}, "notes_on_the_results": {"notes": ["By Löwdin's projections, Sb1's valence shell holds 1.67 s and 4.01 p electrons, of which the p orbital along the axis of Vzz holds 1.58 electrons, and the two across it 1.21 each on average; Sb2's valence shell holds 1.61 s and 4.00 p electrons, of which the p orbital along the axis of Vzz holds 1.11 electrons, and the two across it 1.45 each on average. These counts move charge from anions to cations, so they compare only between sites with like neighbours, and to about 0.03 electron. In our tests such counts followed large changes of a gradient, but not always those of about 10%. In a few test crystals an s electron was worth about −19 mm/s of shift, and a p electron +1.", "The remaining notes are on the crystal's structure and ground state.", "In r²SCAN+rVV10, a gap as narrow as this crystal's is often half the real one, or less."]}, "run_times": {"this_property": ["r²SCAN+rVV10 single point with electric field gradients (12 atoms, 84 k-points): 88 s on 4 vCPUs (Intel Xeon).", "r²SCAN+rVV10 single point (12 atoms, 84 k-points): 88 s on 4 vCPUs (Intel Xeon).", "Together these used 12 vCPU-minutes."]}}